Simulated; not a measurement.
{"material": "amorphous Si₅₅C₄₅ at 2.476 g/cm³", "family": "covalent amorphous films", "design": {"base": "Si", "second": "C", "second_percent": 45, "third": null, "third_percent": 0, "fourth": null, "fourth_percent": 0, "packing": 97}, "nominal_atomic_percent": {"C": 45.0, "Si": 55.0}, "method": "One cell of this glass, which learned potentials quenched from the melt and DFT then relaxed. One cell's values scatter about the glass's. Springs hindered gas molecules from forming while it was hot, and where there is Si they also hinder any O from bonding to C or H. The density is an input. So fast a quench leaves far more dangling bonds than a real film has, and the composition may really crystallise or unmix. VASP then calculated the cells in r²SCAN+rVV10 at one k-point, without spin. A cell counts as relaxed if no force is over 0.15 eV/Å. A learned potential proposes how the ions follow a strain or a field, and directions in which it slides are pinned. That can leave one cell's modulus a fifth too high. The moduli are Voigt's averages, an upper bound. Neighbours are counted within 0.4 Å of the sum of their covalent radii but not across four-membered rings, and their means are over the atoms other than hydrogen. The mean bond length averages each kind of bond's median, and leaves out bonds to hydrogen. The formation energy is from the elements' crystals and molecules, whose runs had their own cutoff and k-meshes, with no correction. The electrons' responses are plain r²SCAN's. The spectrum is of independent electrons on a finer mesh, with the empty bands raised by HSE06's shift. The index is at 633 nm, from ε∞ in a finite field, with that spectrum's dispersion. A defect's absorption can pull a cell's index below √ε∞.", "check_against_measurements": {"summary": "Against measurements on deposited films, at their measured densities, this method's mean error, and its root-mean-square error in a change, were: Young's modulus 15% high and 31% (9 cases, and 4 with no value); index 31% high and 76% (10 cases, and 7 with no value); dielectric constant κ 4% low and 23% (13 cases, and 1 with no value). Over amorphous materials of all sorts, they were 1% high and 2% for 50 bond lengths, and 1% high and 13% for 53 coordination numbers. The index did no better than predicting no change. No formation energy or thermal conductivity was compared.", "properties": {"Young's modulus": {"bar": "missed, with an error in a change of 31%, against a bar of 22% and 143% for predicting no change", "least_change_taken_as_resolved": "37%"}, "dielectric constant κ": {"bar": "missed, with an error in a change of 23%, against a bar of 15% and 40% for predicting no change", "least_change_taken_as_resolved": "27%"}, "mean bond length": {"bar": "missed, with an error in a change of 2.7% among films, against a bar of 2% and 22% for predicting no change", "least_change_taken_as_resolved": "4%"}, "mean coordination number": {"bar": "missed, with an error in a change of 13% (15% among films), against a bar of 10% and 69% for predicting no change", "least_change_taken_as_resolved": "17%"}}, "failed": {"refractive index": "an error in a change of 76%, against a bar of 3.5% and 18% for predicting no change"}}, "atoms_in_the_cell": {"C": 45, "Si": 55}, "density_g_per_cm3": 2.476, "youngs_modulus_gpa": 209.268, "mean_coordination": 3.9, "mean_bond_length_angstrom": 1.993, "formation_energy_ev_per_atom": 0.265, "pressure_gpa": -12.122, "static_dielectric_constant": 13.636, "refractive_index": 3.251, "bulk_modulus_gpa": 92.509, "shear_modulus_gpa": 93.176, "electronic_dielectric_constant": 9.066, "hse06_gap_between_levels_at_gamma_ev": 0.84, "failures": [], "structure_from_the_learned_potential": {"cubic_cell_side_angstrom": 11.183, "positions_angstrom": {"C": [[0.225, 3.352, 8.695], [5.005, 0.409, 6.02], [7.732, 10.224, 5.303], [0.434, 1.061, 2.849], [8.872, 11.152, 2.228], [7.699, 0.669, 7.697], [4.393, 1.792, 0.012], [0.573, 5.433, 0.051], [3.29, 9.508, 7.568], [5.801, 4.749, 10.736], [8.087, 8.398, 0.35], [2.013, 10.811, 5.37], [10.557, 4.106, 2.878], [5.19, 7.922, 9.953], [10.253, 10.113, 4.478], [6.223, 6.834, 1.747], [7.188, 4.027, 2.725], [1.639, 2.947, 0.745], [0.637, 8.741, 6.792], [0.677, 9.751, 9.633], [10.422, 6.355, 8.428], [10.177, 2.427, 0.282], [6.307, 8.963, 7.181], [2.1, 7.211, 9.234], [3.416, 2.145, 3.57], [5.953, 10.073, 1.193], [6.437, 5.743, 7.665], [7.185, 1.562, 10.862], [5.659, 2.797, 8.372], [8.937, 1.975, 4.794], [8.874, 7.394, 5.937], [5.73, 6.626, 5.09], [8.804, 3.464, 7.73], [1.132, 2.554, 5.302], [7.997, 8.331, 3.136], [9.299, 9.275, 8.266], [2.762, 1.533, 7.948], [4.036, 4.541, 1.677], [9.294, 10.98, 10.356], [10.763, 0.689, 7.225], [3.046, 4.219, 9.444], [5.12, 9.004, 4.007], [3.784, 4.163, 6.321], [11.059, 8.617, 10.512], [5.096, 11.059, 9.243]], "Si": [[10.465, 10.71, 8.783], [3.26, 0.073, 6.751], [8.838, 8.823, 4.694], [0.685, 8.955, 1.085], [5.546, 6.124, 9.281], [1.651, 10.741, 10.919], [2.741, 3.625, 4.812], [10.706, 10.571, 2.721], [7.126, 2.79, 4.053], [8.243, 0.967, 9.438], [6.296, 7.577, 3.492], [8.793, 4.951, 2.989], [1.236, 6.588, 1.567], [5.416, 5.028, 6.053], [6.167, 8.253, 0.363], [4.002, 7.511, 4.576], [7.898, 10.035, 7.246], [8.173, 7.037, 1.77], [9.035, 1.756, 6.784], [7.831, 9.674, 1.786], [1.728, 8.85, 8.373], [3.798, 3.178, 7.96], [5.73, 0.357, 11.065], [1.415, 3.912, 10.179], [5.856, 2.884, 10.324], [10.243, 4.704, 7.747], [5.92, 4.981, 1.552], [0.293, 6.78, 9.874], [9.615, 5.774, 5.217], [3.435, 0.77, 9.773], [3.411, 7.28, 10.63], [4.977, 9.273, 8.526], [3.034, 5.608, 3.001], [11.142, 3.883, 1.105], [5.908, 9.931, 5.555], [5.863, 1.005, 7.753], [3.22, 5.867, 8.549], [10.758, 2.531, 3.996], [9.233, 9.115, 10.255], [0.621, 1.429, 0.912], [10.129, 7.826, 7.356], [3.943, 4.989, 10.976], [8.777, 0.182, 4.224], [0.949, 2.061, 7.327], [2.379, 8.895, 5.906], [0.218, 10.424, 5.946], [8.862, 1.089, 0.629], [7.007, 3.956, 7.552], [9.877, 2.629, 9.526], [5.081, 10.403, 2.82], [1.873, 1.12, 4.158], [6.915, 7.221, 6.565], [3.396, 2.762, 1.531], [5.048, 1.29, 4.208], [0.211, 5.689, 3.533]]}}, "structure_relaxed_by_dft": {"cubic_cell_side_angstrom": 11.183, "positions_angstrom": {"C": [[0.272, 3.294, 8.796], [4.989, 0.419, 6.039], [7.699, 10.237, 5.286], [0.423, 1.061, 2.876], [8.878, 11.134, 2.231], [7.714, 0.678, 7.694], [4.405, 1.804, 11.173], [0.6, 5.408, 0.06], [3.286, 9.506, 7.562], [5.835, 4.772, 10.713], [8.069, 8.405, 0.326], [1.999, 10.815, 5.383], [10.509, 4.101, 2.856], [5.188, 7.944, 9.935], [10.237, 10.112, 4.506], [6.184, 6.861, 1.706], [7.146, 4.078, 2.734], [1.664, 2.942, 0.768], [0.627, 8.716, 6.792], [0.678, 9.741, 9.646], [10.449, 6.318, 8.429], [10.233, 2.348, 0.356], [6.293, 8.966, 7.173], [2.109, 7.226, 9.255], [3.401, 2.116, 3.536], [5.941, 10.088, 1.169], [6.457, 5.744, 7.63], [7.21, 1.577, 10.86], [5.69, 2.81, 8.351], [8.934, 1.982, 4.805], [8.818, 7.403, 5.937], [5.729, 6.639, 5.062], [8.828, 3.476, 7.632], [1.111, 2.565, 5.318], [7.995, 8.305, 3.12], [9.293, 9.244, 8.257], [2.767, 1.532, 7.964], [4.058, 4.547, 1.664], [9.287, 10.974, 10.336], [10.76, 0.687, 7.248], [3.082, 4.219, 9.429], [5.098, 9.022, 3.994], [3.813, 4.094, 6.264], [11.055, 8.602, 10.517], [5.105, 11.069, 9.231]], "Si": [[10.464, 10.679, 8.783], [3.249, 0.075, 6.769], [8.809, 8.826, 4.696], [0.686, 8.916, 1.091], [5.557, 6.151, 9.25], [1.681, 10.72, 10.932], [2.735, 3.63, 4.787], [10.71, 10.558, 2.743], [7.104, 2.903, 4.154], [8.256, 1.003, 9.431], [6.277, 7.586, 3.447], [8.77, 4.967, 2.884], [1.27, 6.537, 1.613], [5.432, 5.004, 6.009], [6.151, 8.27, 0.338], [3.999, 7.495, 4.559], [7.894, 10.036, 7.24], [8.148, 7.036, 1.695], [9.059, 1.752, 6.781], [7.842, 9.652, 1.786], [1.726, 8.841, 8.376], [3.823, 3.18, 7.927], [5.749, 0.377, 11.031], [1.481, 3.901, 10.221], [5.871, 2.907, 10.304], [10.216, 4.604, 8.037], [5.923, 4.999, 1.531], [0.329, 6.774, 9.888], [9.45, 5.791, 5.111], [3.448, 0.788, 9.767], [3.41, 7.333, 10.664], [4.972, 9.281, 8.52], [3.043, 5.556, 2.996], [11.172, 3.86, 1.134], [5.879, 9.94, 5.576], [5.873, 1.014, 7.756], [3.237, 5.899, 8.563], [10.728, 2.554, 4.017], [9.22, 9.111, 10.239], [0.662, 1.404, 0.96], [10.112, 7.793, 7.338], [3.977, 5.017, 10.954], [8.763, 0.188, 4.237], [0.963, 2.058, 7.334], [2.379, 8.904, 5.908], [0.208, 10.422, 5.974], [8.871, 1.049, 0.638], [7.042, 3.972, 7.499], [10.015, 2.49, 9.664], [5.182, 10.433, 2.83], [1.851, 1.117, 4.17], [6.906, 7.231, 6.543], [3.422, 2.759, 1.528], [5.048, 1.345, 4.258], [11.058, 5.835, 3.466]]}}, "run_times": ["melt and quenches on learned NEPs in LAMMPS, and an anneal on PET-MAD-S 1.6, 6 runs (100 atoms): 4,884 to 5,902 s each on 4 vCPUs (AMD EPYC).", "r²SCAN+rVV10 relaxation in VASP, 6 runs (100 atoms): 329 to 1,102 s each on 16 vCPUs (AMD EPYC, Intel Xeon).", "r²SCAN response to a field in VASP, 4 runs (100 atoms): 615 to 1,124 s each on 16 vCPUs (AMD EPYC, Intel Xeon).", "r²SCAN+rVV10 force constants in VASP, 4 runs (100 atoms): 404 to 702 s each on 16 vCPUs (AMD EPYC, Intel Xeon).", "r²SCAN+rVV10 elastic constants in VASP, 6 runs (100 atoms): 707 to 1,191 s each on 16 vCPUs (AMD EPYC, Intel Xeon).", "HSE06 levels in VASP, 4 runs (100 atoms): 81 to 116 s each on 16 vCPUs (AMD EPYC, Intel Xeon).", "r²SCAN optical spectrum in VASP, 4 runs (100 atoms): 335 to 564 s each on 16 vCPUs (AMD EPYC, Intel Xeon)."]}